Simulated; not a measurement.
{"material": "amorphous SiO₂/largely crystalline HfO₂ with an oxide layer of 75% Dy and 25% La", "family": "dipole layers between amorphous silica and largely crystalline hafnia", "design": {"dopant": "La", "codopant": "Dy", "share": 75}, "added_cations_1e14_per_cm2": {"Dy": 5.44, "La": 1.81}, "method": "Learned potentials made this structure. NEP89 quenched the two films, and PET-MAD relaxed them, and then, with every mass set to 25 u, melted the middle of the stack at 5000 K, held it at 3200 K for 4.5 ps, cooled it to 1400 K in 9 ps and then to 100 K, and relaxed it. r²SCAN in our DFT code at 500 eV (PAW, Γ point, dipole correction) then relaxed it for up to 12 steps, towards 0.12 eV/Å. Atoms tagged 0 stayed where the potentials put them, and those tagged 2 moved as one body. The undoped stacks' and crystalline oxides' values were calculated beforehand in our DFT code, with the same PAW files. A threshold shift is the vacuum step of a blank, which is the same stack with a layer of HfO₂, less this stack's. The learned potential is poor for open 4f shells, so it melted Y in place of Dy, and only the DFT relaxation tells the two apart. There Dy is trivalent, with its 4f electrons held in the core, so their levels are left out of the gap.", "check_against_measurements": "This method missed its check: for six elements, differences between mean shifts were 0.32 V off, where 0.25 was allowed and predicting no change gives 0.44. That supports a large change's direction, and not its size. The other quantities are unchecked. Measured with Dy alone, in other stacks: about −0.25 V from a 1 nm cap, of which an unknown share reached the interface (Van Elshocht et al., Journal of Vacuum Science and Technology B 27, 209, 2009).", "limits": "There is no silicon channel, gate metal or fixed charge, and the layer was put at the interface by hand. The potentials have no explicit long-range electrostatics. PET-MAD's energies favour large dipoles more than r²SCAN's do, so it probably exaggerates differences between layers. The slab's free faces can set its gap. The melt's height is fixed by an assumed volume for each oxide, which the added thickness mostly repeats.", "note": "This is one small glass. Its step scatters from glass to glass by 0.6 to 1.2 V, depending on the layer, so only the mean of many is a prediction. A state's shares are as our DFT code divides it among the atoms, and another division would give other shares.", "caution": "Some of these results are doubtful; see the notes after them.", "zero_of_the_shifts": "The blank only adds HfO₂ to HfO₂, which should shift nothing, yet its vacuum step lies 0.26 ± 0.05 V from that of the stack with no layer, for an unknown cause. So the zero of these shifts is unsure by about that much, and those from the blank were mostly more negative than the measured ones.", "threshold_shift_of_all_cells_V": {"mean": -0.403, "standard_error": 0.076, "cells": 128, "mean_from_the_stack_with_no_layer": -0.138}, "r2SCAN": {"vacuum_step_hafnia_less_silica_eV": -1.655, "slab_gap_eV": 4.05, "highest_filled_state_shares": {"Si": 0.03, "O": 0.95, "Hf": 0.0, "La": 0.02, "Dy": 0.0}, "lowest_empty_state_shares": {"Si": 0.0, "O": 0.38, "Hf": 0.61, "La": 0.01, "Dy": 0.01}, "threshold_shift_V": -0.123, "largest_force_left_eV_per_angstrom": 0.187, "dopants": {"Dy": {"effective_coordination_number": 5.63, "oxygen_bond_angstrom": 2.278, "share_of_its_oxygens_on_Si": 0.32, "share_of_its_oxygens_on_Hf": 0.79}, "La": {"effective_coordination_number": 5.7, "oxygen_bond_angstrom": 2.446, "share_of_its_oxygens_on_Si": 0.5, "share_of_its_oxygens_on_Hf": 0.5}}, "Si_O_Si_bridges": 42, "oxygens_on_one_Si": 12, "O_O_bonds": 0}, "structure_from_the_learned_potentials": {"cell_angstrom": [10.5, 10.5, 29.0], "elements": "Si O O Si O O O O O O O O O O Si O O O O Si O Si O Si O O O Si O O Si O Si Si O O O O O Si O O Si Si Si Si Si O O O O O O Si Si O O O Si Si Si Si O O O O O O Si Si O O O O O Hf O O Hf Hf O O O Hf Hf O Hf O Hf O O Hf O O O O O O O O O O Hf Hf O Hf O Hf Hf Hf O O Hf O O O O O O O O Hf O O O O O O Hf O O Hf O Hf Hf O Hf O Hf Hf Hf O O O O La O Dy Dy O O Dy Dy Dy O Dy O O O La O O O O", "tags": "01100000110010110111111101010010011001101110101111100110110000110000011012222112121222122211122222122121112111112111221112112121122211112221212211111111111111111111", "positions_angstrom": [[5.218, 5.362, 8.078], [9.66, 4.916, 12.734], [8.337, 3.539, 9.448], [4.324, 3.213, 6.189], [1.137, 1.319, 6.004], [6.629, 0.207, 6.207], [0.399, 10.289, 8.159], [4.559, 6.758, 7.519], [2.796, 4.854, 9.635], [8.591, 1.18, 13.221], [2.836, 3.386, 5.547], [2.194, 7.564, 6.734], [0.936, 8.594, 10.186], [7.838, 1.337, 8.324], [1.823, 3.595, 9.341], [7.075, 5.929, 13.276], [4.456, 1.588, 6.317], [7.086, 7.505, 11.304], [7.567, 9.963, 11.569], [7.22, 0.878, 12.367], [5.261, 5.521, 9.684], [4.678, 9.606, 9.465], [1.73, 0.93, 12.474], [4.546, 3.94, 13.234], [0.028, 6.51, 5.586], [5.997, 0.653, 13.423], [10.154, 7.907, 7.74], [9.925, 6.117, 11.645], [5.563, 3.87, 5.313], [4.366, 4.037, 7.611], [0.213, 4.254, 13.835], [4.326, 9.26, 6.366], [7.028, 4.199, 6.014], [9.42, 4.683, 9.157], [9.188, 5.901, 10.229], [3.38, 8.829, 8.731], [7.637, 2.713, 6.223], [6.124, 8.786, 9.467], [3.658, 2.582, 12.746], [1.472, 2.885, 6.283], [7.502, 8.45, 13.889], [8.91, 8.946, 9.724], [7.405, 8.814, 10.419], [0.607, 7.782, 6.416], [3.895, 5.6, 10.57], [0.201, 0.11, 6.537], [1.872, 7.683, 11.255], [4.175, 4.964, 12.015], [1.022, 5.123, 14.95], [4.182, 1.73, 15.34], [4.27, 10.089, 10.92], [1.792, 2.91, 7.875], [9.182, 0.542, 6.226], [7.68, 7.315, 12.787], [8.245, 1.934, 9.816], [9.522, 5.233, 7.636], [7.084, 1.849, 11.027], [2.194, 2.534, 10.499], [10.381, 8.952, 8.972], [7.81, 1.194, 6.722], [5.103, 0.162, 6.759], [3.623, 8.076, 7.305], [0.34, 4.105, 9.627], [9.56, 1.24, 10.435], [5.194, 0.178, 8.366], [0.514, 9.245, 5.702], [6.644, 5.122, 7.31], [0.252, 3.848, 5.81], [9.777, 5.136, 6.048], [2.139, 2.428, 12.099], [1.902, 8.529, 12.618], [8.309, 4.967, 5.327], [5.338, 4.613, 17.595], [5.325, 8.497, 21.863], [5.326, 5.778, 21.678], [1.828, 7.033, 23.26], [1.827, 5.779, 21.678], [2.136, 7.481, 19.036], [10.279, 5.765, 16.606], [5.323, 1.777, 23.252], [6.99, 4.858, 15.82], [3.573, 0.484, 23.616], [3.036, 2.089, 17.786], [7.074, 9.615, 22.149], [0.075, 4.37, 22.166], [1.822, 3.252, 21.87], [5.988, 0.928, 15.872], [7.071, 2.925, 23.686], [8.822, 1.777, 23.254], [8.824, 3.256, 21.873], [9.097, 6.399, 15.166], [3.582, 8.657, 18.058], [3.728, 9.697, 19.818], [7.074, 8.179, 23.682], [1.818, 0.529, 21.665], [8.829, 5.784, 21.684], [8.821, 0.53, 21.665], [1.827, 8.499, 21.862], [10.181, 9.678, 14.655], [0.072, 2.924, 23.687], [5.323, 0.526, 21.664], [6.017, 1.845, 17.692], [3.574, 4.367, 22.158], [1.728, 5.532, 19.472], [0.097, 4.47, 20.088], [8.844, 5.392, 19.583], [3.576, 8.181, 23.681], [0.418, 8.569, 18.454], [8.67, 8.464, 15.496], [2.682, 0.716, 16.304], [7.064, 9.987, 19.835], [3.461, 4.659, 19.979], [5.326, 7.031, 23.261], [7.401, 2.432, 15.61], [4.674, 10.167, 17.168], [7.696, 10.302, 15.902], [7.071, 0.483, 23.621], [3.578, 5.736, 23.633], [2.967, 9.901, 14.761], [8.68, 1.894, 18.246], [7.49, 6.926, 19.502], [3.576, 9.616, 22.145], [7.144, 4.262, 19.844], [0.174, 7.773, 16.51], [7.076, 5.736, 23.639], [3.32, 7.116, 10.794], [8.826, 8.502, 21.871], [0.017, 9.859, 19.96], [8.816, 0.403, 19.461], [5.325, 3.252, 21.867], [0.083, 5.737, 23.642], [1.821, 1.777, 23.253], [8.88, 4.688, 17.661], [7.013, 8.44, 18.427], [7.157, 3.485, 17.394], [10.236, 6.658, 18.744], [0.076, 9.618, 22.147], [0.07, 0.483, 23.622], [8.828, 7.034, 23.267], [7.682, 4.255, 14.151], [7.074, 4.37, 22.164], [1.237, 1.927, 15.713], [3.572, 2.925, 23.682], [0.08, 8.18, 23.68], [3.412, 7.456, 16.252], [4.487, 1.311, 19.36], [1.256, 3.509, 12.883], [9.408, 1.259, 15.373], [5.333, 6.284, 16.076], [7.068, 7.701, 16.593], [1.011, 6.312, 11.506], [1.752, 8.225, 14.909], [5.402, 5.622, 19.498], [2.74, 3.684, 16.206], [9.589, 3.429, 14.659], [3.856, 0.19, 12.934], [1.82, 9.653, 17.397], [6.075, 3.468, 13.298], [5.172, 7.47, 18.373], [10.203, 10.248, 12.082], [9.324, 7.424, 12.403], [8.941, 9.273, 18.052], [4.093, 4.645, 14.643], [1.559, 4.962, 17.549]]}, "structure_after_r2SCAN": {"cell_angstrom": [10.5, 10.5, 29.0], "elements": "Si O O Si O O O O O O O O O O Si O O O O Si O Si O Si O O O Si O O Si O Si Si O O O O O Si O O Si Si Si Si Si O O O O O O Si Si O O O Si Si Si Si O O O O O O Si Si O O O O O Hf O O Hf Hf O O O Hf Hf O Hf O Hf O O Hf O O O O O O O O O O Hf Hf O Hf O Hf Hf Hf O O Hf O O O O O O O O Hf O O O O O O Hf O O Hf O Hf Hf O Hf O Hf Hf Hf O O O O La O Dy Dy O O Dy Dy Dy O Dy O O O La O O O O", "tags": "01100000110010110111111101010010011001101110101111100110110000110000011012222112121222122211122222122121112111112111221112112121122211112221212211111111111111111111", "positions_angstrom": [[5.218, 5.362, 8.078], [9.607, 4.729, 12.548], [8.3, 3.527, 9.44], [4.324, 3.213, 6.189], [1.137, 1.319, 6.004], [6.629, 0.207, 6.207], [0.399, 10.289, 8.159], [4.559, 6.758, 7.519], [2.754, 4.853, 9.587], [8.589, 1.164, 13.198], [2.836, 3.386, 5.547], [2.194, 7.564, 6.734], [0.946, 8.536, 10.126], [7.838, 1.337, 8.324], [1.791, 3.582, 9.334], [6.939, 5.862, 13.14], [4.456, 1.588, 6.317], [7.095, 7.472, 11.201], [7.55, 9.942, 11.54], [7.227, 0.862, 12.337], [5.248, 5.5, 9.68], [4.695, 9.586, 9.449], [1.748, 0.837, 12.412], [4.568, 3.806, 13.107], [0.028, 6.51, 5.586], [6.006, 0.586, 13.402], [10.154, 7.907, 7.74], [9.884, 6.024, 11.557], [5.563, 3.87, 5.313], [4.366, 4.037, 7.611], [0.245, 4.274, 13.674], [4.326, 9.26, 6.366], [7.028, 4.199, 6.014], [9.39, 4.651, 9.13], [9.135, 5.898, 10.149], [3.38, 8.829, 8.731], [7.637, 2.713, 6.223], [6.142, 8.775, 9.399], [3.699, 2.446, 12.639], [1.472, 2.885, 6.283], [7.466, 8.384, 13.76], [8.928, 8.955, 9.731], [7.406, 8.814, 10.373], [0.607, 7.782, 6.416], [3.867, 5.557, 10.533], [0.201, 0.11, 6.537], [1.825, 7.603, 11.184], [4.124, 4.872, 11.955], [0.948, 5.426, 14.548], [4.12, 1.416, 15.24], [4.322, 10.027, 10.923], [1.792, 2.91, 7.875], [9.182, 0.542, 6.226], [7.627, 7.229, 12.689], [8.232, 1.924, 9.812], [9.522, 5.233, 7.636], [7.059, 1.821, 11.002], [2.201, 2.499, 10.452], [10.381, 8.952, 8.972], [7.81, 1.194, 6.722], [5.103, 0.162, 6.759], [3.623, 8.076, 7.305], [0.3, 4.065, 9.63], [9.545, 1.238, 10.44], [5.194, 0.178, 8.366], [0.514, 9.245, 5.702], [6.644, 5.122, 7.31], [0.252, 3.848, 5.81], [9.777, 5.136, 6.048], [2.161, 2.331, 12.04], [1.797, 8.456, 12.529], [8.309, 4.967, 5.327], [4.91, 4.259, 17.276], [5.113, 8.057, 21.558], [5.114, 5.338, 21.374], [1.616, 6.592, 22.955], [1.615, 5.338, 21.374], [1.977, 7.052, 18.745], [10.136, 5.364, 16.284], [5.111, 1.337, 22.947], [6.721, 4.712, 15.668], [3.361, 0.044, 23.312], [3.03, 1.644, 17.669], [6.862, 9.174, 21.844], [-0.137, 3.929, 21.861], [1.61, 2.812, 21.565], [6.032, 0.712, 15.652], [6.86, 2.484, 23.381], [8.61, 1.337, 22.95], [8.613, 2.815, 21.568], [8.79, 6.075, 15.01], [3.413, 8.318, 17.803], [3.553, 9.244, 19.6], [6.862, 7.738, 23.377], [1.606, 0.088, 21.36], [8.617, 5.343, 21.38], [8.61, 0.09, 21.361], [1.615, 8.059, 21.557], [10.127, 9.521, 14.62], [-0.139, 2.483, 23.383], [5.111, 0.086, 21.36], [6.084, 1.57, 17.521], [3.363, 3.927, 21.854], [1.504, 5.106, 19.162], [-0.138, 4.084, 19.795], [8.632, 5.079, 19.268], [3.364, 7.74, 23.376], [0.292, 8.128, 18.151], [8.588, 8.292, 15.401], [2.524, 0.419, 16.118], [6.858, 9.667, 19.499], [3.246, 4.251, 19.68], [5.114, 6.59, 22.956], [7.377, 2.3, 15.463], [4.789, 9.722, 17.105], [7.671, 10.109, 15.79], [6.86, 0.042, 23.316], [3.366, 5.295, 23.328], [2.952, 9.604, 14.647], [9.154, 1.153, 17.746], [7.247, 6.574, 19.126], [3.364, 9.175, 21.84], [6.906, 3.898, 19.431], [-0.012, 7.414, 16.237], [6.864, 5.295, 23.334], [3.302, 7.07, 10.786], [8.614, 8.061, 21.566], [-0.16, 9.342, 19.692], [8.74, -0.094, 19.11], [5.113, 2.811, 21.562], [-0.129, 5.296, 23.337], [1.61, 1.337, 22.948], [8.706, 4.265, 17.395], [6.697, 8.15, 18.088], [6.856, 3.38, 17.146], [10.083, 6.229, 18.428], [-0.135, 9.177, 21.842], [-0.142, 0.042, 23.317], [8.616, 6.594, 22.962], [7.705, 4.281, 14.074], [6.863, 3.929, 21.859], [1.195, 1.684, 15.558], [3.361, 2.484, 23.377], [-0.132, 7.74, 23.376], [3.186, 7.184, 16.014], [4.562, 0.805, 19.126], [1.285, 3.402, 12.851], [9.43, 1.163, 15.471], [5.095, 6.146, 15.755], [6.802, 7.541, 16.236], [0.968, 6.226, 11.415], [1.571, 7.943, 14.7], [5.143, 5.276, 19.208], [3.025, 3.361, 16.269], [9.728, 3.558, 14.757], [3.832, 0.08, 12.927], [1.669, 9.311, 17.172], [6.116, 3.41, 13.179], [4.949, 7.032, 18.009], [10.168, 10.209, 12.096], [9.293, 7.273, 12.402], [8.744, 8.744, 17.774], [4.042, 4.423, 14.521], [1.399, 4.536, 17.233]]}, "notes_on_the_results": {"known_limit": "Where our DFT code holds a lanthanide's 4f shell in the core, it uses pslibrary's PAW files with an added f projector. That projector was set by agreement with VASP, so a repeat in VASP isn't wholly independent. "}, "run_times": ["melt and quench of 2 cells with the learned potential PET-MAD, 64 runs (164 atoms): 2,496 to 7,906 s each on 4 vCPUs (AMD EPYC, Intel Xeon).", "r²SCAN relaxation in our DFT code, 128 runs (164 atoms): 144 to 1,318 s each on 16 vCPUs (AMD EPYC, Intel Xeon).", "HSE06 single point in our DFT code, 4 runs (164 atoms): 440 to 667 s each on 16 vCPUs (AMD EPYC)."]}